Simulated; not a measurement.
{"formula": "RbBiSnS3", "space_group": "P2_1/m", "property": "refractive index and optical absorption", "method": {"name": "r²SCAN with spin–orbit coupling, by independent particles, with the shift that would give HSE06's gap without the coupling, and without excitons, local fields or phonons", "program": "dft", "known_error": "In our tests it missed 15 measured gaps of compounds of Tl, Pb or Bi by 0.4 eV on average, mostly too low, and eight refractive indices were 4% too high."}, "notes": ["Each transition is smeared by 0.1 eV, which limits how well an onset is placed.", "Local fields would lower the index and the absorption most for light polarised perpendicular to its layers. In our tests on four layered semiconductors, that index less the one within the layers was 0.2 to 0.6 too high, so a large birefringence may be half the real one, and a small one many times too small or of the wrong sign.", "The remaining notes are on the crystal's structure and ground state.", "Without spin–orbit coupling, the gap in r²SCAN+rVV10 of a compound of Pb, Bi or Po can be far wider than the real one, as it is in PbTe and Bi₂Te₃.", "With spin–orbit coupling a gap in r²SCAN+rVV10 is usually too narrow, so it needn't be nearer the real one than the gap without."], "caution": "Some of these results are doubtful; see the notes after them.", "values": {"refractive_index_at_long_wavelengths": 2.78, "electronic_permittivity": 7.75, "refractive_index_at_589_nm": 3.21, "refractive_index_at_589_nm_by_polarisation": {"at 11° from a": 3.1, "at 29° from c": 3.23, "along b": 3.31}, "birefringence_at_long_wavelengths": 0.174, "birefringence_at_589_nm": 0.215, "abbe_number": null, "onset_of_direct_absorption_at_1_per_μm_eV": 1.73, "onset_above_band_gap_eV": 0.2, "onset_of_direct_absorption_at_10_per_μm_eV": 2.57, "direct_absorption_at_589_nm_per_μm": 6.0, "efficiency_of_an_ideal_solar_cell_0.5_μm_thick_by_direct_absorption_percent": 24.0}, "structure": {"cell": {"a": 7.904, "b": 3.993, "c": 11.703, "beta": 107.71}, "sites": [["Rb", "2e", 0.0866, 0.25, 0.1851], ["Bi", "2e", 0.5716, 0.25, 0.1514], ["Sn", "2e", 0.2906, 0.25, 0.5428], ["S", "2e", 0.2636, 0.25, 0.9507], ["S", "2e", 0.5664, 0.25, 0.7334], ["S", "2e", 0.8511, 0.25, 0.3727]], "relaxed_in": "r²SCAN+rVV10", "starting_structure": "a calculated one from the Alexandria database"}, "ground_state": {"method": "r²SCAN+rVV10", "program": "dft", "energy_above_hull_meV_per_atom": 34, "magnetic_order": "none"}, "notes_on_the_results": {"notes": ["Every transition is moved up by 0.33 eV, which without the coupling would make the least direct gap 2.12 eV, as in HSE06. The coupling narrows r²SCAN's least direct gap by 0.40 eV, to 1.40 eV, which the shift makes 1.73 eV. It narrows r²SCAN's band gap by 0.36 eV, and the same change turns the 1.89 eV in HSE06 into 1.53 eV.", "All polarisations reach 1 per μm together, at 1.73 eV.", "Up to 9 eV, the mean ε₂, smoothed by 0.1 eV, has a peak of 10 at 4.7 eV.", "Light of 589 nm lies above the direct gap, so the index there is the real part of a complex one, which we haven't tested and which can change fast with the wavelength. The mean index rises by 0.1957 from 656 to 486 nm, for an Abbe number of 11.3, which doesn't count, since the crystal absorbs at or near those wavelengths.", "Sunlight (AM1.5G) offers 28.0 mA/cm² above the band gap of 1.53 eV, of which a film 500 nm thick on a mirror, with no reflection at its front, absorbs 21.3 by direct transitions. With only the radiative loss of a perfect absorber with that gap, a film's efficiency would be 24.0%.", "Without the coupling, by the same functional and shift, absorption would reach 1 per μm at 2.23 eV, which is 0.34 eV above its band gap of 1.89 eV; the spread between polarisations would be 0.22 eV; the index at 589 nm would be 3.05; a film's efficiency would be 14.9%.", "The remaining notes are on the crystal's structure and ground state.", "The crystal's relaxation moved far from the starting structure."]}, "run_times": {"this_property": ["r²SCAN single point, 2 runs (12 atoms): 7 s (24 k-points) and 33 s (120 k-points) on 4 vCPUs.", "r²SCAN single point with band energies, 2 runs (12 atoms, 24 k-points): 6 s (bands at 89 k-points) and 6 s (bands at 48 k-points) on 16 vCPUs (AMD EPYC).", "r²SCAN single point with band energies, 2 runs (12 atoms, 24 k-points): 7 s (bands at 9 k-points) and 11 s (bands at 34 k-points) on 4 vCPUs (AMD EPYC).", "HSE06 single point with band energies (12 atoms, 30 k-points, bands at 8 k-points): 15 s on 16 vCPUs (AMD EPYC).", "r²SCAN+SOC single point with band energies (12 atoms, 24 k-points, with a search for the band edges over many further k-points): 13 s on 16 vCPUs (AMD EPYC).", "r²SCAN+SOC single point with independent-particle optics (12 atoms, 30 k-points, 810-point k-mesh for the optics, 238 bands): 3.5 min on 16 vCPUs (AMD EPYC).", "r²SCAN single point with independent-particle optics (12 atoms, 30 k-points, 810-point k-mesh for the optics, 119 bands): 40 s on 16 vCPUs (AMD EPYC).", "r²SCAN single point with independent-particle optics (12 atoms, 48 k-points, 24-point k-mesh for the optics, 119 bands, k·p interpolation between the k-points): 31 s on 4 vCPUs (AMD EPYC).", "Together these used 83 vCPU-minutes."]}}